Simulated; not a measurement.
{"formula": "Sn(SO3)2", "space_group": "P2_1/c", "property": "point defect", "of": {"defect": "Sb on Sn's site"}, "method": {"name": "r²SCAN supercell at one k-point, searched from several starting structures in PBEsol, relaxed in VASP, given its energies by single points in our DFT code, corrected for its size, and set against HSE06's band edges", "program": "VASP 6.6.1 for the supercells' structures, with our DFT code for their energies, our DFT code for the band edges and the permittivity, and pydefect 0.10.1 for the correction", "known_error": "Twenty donors' levels were 0.15 eV from measured ones on average, but the seven deeper than 0.1 eV were 0.4 off and the worst 1.4; formation energies were 0.5 eV off for Schottky and Frenkel pairs, nearly all in halides, and a like calculation of neutral oxygen vacancies was 0.8 eV off. All those tests but the oxygen vacancies' had VASP's energies for the supercells, and not our DFT code's. The cells weren't relaxed again in our DFT code, which would usually change the energies only slightly. A capture's relaxation and emission peak are more sensitive to that."}, "notes": ["Charges from +1 to −1 were calculated, in a supercell of 72 atoms whose images lie 10.0 Å apart. There, at one mean-value k-point, away from Γ, VASP relaxed eleven defect structures with PBEsol, and then, with r²SCAN, the best at each charge that the defect held. A relaxation stops, often at its first step in the second functional, once it is predicted to gain under 4 meV more in the first or 8 meV in the second, and that gain is counted. One that runs out of steps may have up to 50 meV left. The size correction (after Kumagai and Oba) uses a static permittivity of 5.1 to 9.1 by axis.", "The remaining notes are on the crystal's structure and ground state.", "The gap in r²SCAN is typically 20 to 30% too narrow, by our tests."], "caution": "Some of these results are doubtful; see the notes after them.", "values": {"host_band_gap_eV": 4.38, "stable_charges": [1, -1], "transition_levels": [{"charges": "+1/-1", "above_valence_band_eV": 2.31, "below_conduction_band_eV": 2.07}], "formation_energy_with_fermi_level_at_valence_band_top_eV": {"+1": -0.88, "0": 1.64, "-1": 3.74}, "formation_energy_with_fermi_level_in_mid_gap_eV": 1.31, "growth_for_these_energies": {"favours_the_defect": "most", "chemical_potentials_from_elements_at_0_K_eV": {"Sb": -1.42, "Sn": -2.16}, "in_equilibrium_with": ["the phases into which the crystal would decompose, in its place", "elemental S", "solid SnO₂ from the Materials Project", "solid Sn(SO₄)₂ from the Materials Project", "solid Sb₂(SO₄)₃ from OQMD"]}, "capture_of_a_carrier": {"charge_before": 0, "captures": "electron", "zero_phonon_line_eV": 2.28, "relaxation_energy_eV": 1.36, "mean_phonon_energy_meV": 75, "huang_rhys_factor": null, "classical_barrier_to_nonradiative_capture_eV": 0.16, "emission_peak_if_radiative_eV": 0.92, "emission_width_at_300_K_eV": 0.79}}, "structure": {"cell": {"a": 4.734, "b": 8.421, "c": 7.083, "beta": 114}, "sites": [["Sn", "2a", 0, 0, 0], ["S", "4e", 0.3432, 0.1589, 0.7092], ["O", "4e", 0.0859, 0.0769, 0.7522], ["O", "4e", 0.2746, 0.1619, 0.2107], ["O", "4e", 0.3693, 0.6511, 0.581]], "relaxed_in": "r²SCAN", "starting_structure": "a guess, made by putting other elements into another crystal's structure, and relaxing or resizing it with learned potentials"}, "ground_state": {"method": "r²SCAN", "program": "our DFT code", "energy_above_hull_meV_per_atom": 53, "magnetic_order": "none"}, "notes_on_the_results": {"notes": ["Aligned by the mean electrostatic potential, HSE06's valence-band top lies 0.66 eV below r²SCAN's, and its conduction-band bottom 0.24 eV above r²SCAN's, whose gap is 3.48 eV with the supercell's settings. These values leave out spin–orbit coupling, which hardly changes the ground state's gap. Unless it is said below, a deep level stays put while those edges move, so its depth changes by that edge's shift.", "The formation energies and levels are from single points in our DFT code with r²SCAN, at the same k-point, on the structures that VASP relaxed: the perfect cell's and the defect's at charges of +1, 0 and −1. The elements' energies are our DFT code's too, as the chemical potentials are. The structures, the spins, the orbitals that decide which states count and the relaxation that follows a capture are VASP's. So are r²SCAN's own gap and band edges above, and the energy by which the perfect crystal traps a carrier, which therefore compares only roughly with the energies here.", "The level (+1/−1) takes more than one electron at once (negative U), and there the charge 0 lies 0.21 eV higher.", "At a charge of +1, it has 6 O at 1.99 Å, where Sn had 6 O at 2.05 Å. At a charge of −1, it has 6 O at 2.13 to 2.55 Å, where Sn had 6 O at 2.05 Å, and one O atom has moved 0.7 Å away from the defect's site.", "These energies put the crystal 53 meV per atom above its competing phases of other formulas, so it is taken as level with them, which narrows the chemical potentials' range or fixes them.", "At a charge of 0 the defect can capture an electron from the conduction-band bottom, which frees 2.28 eV. The atoms then move, by 5.5 amu^½ Å in mass-weighted distance, and give 1.36 eV to phonons, so the emission peaks at 0.92 eV. Of that relaxation, 0.35 eV is the correction for the cell's size, mostly for the ions' polarisation beyond it. The motion and its forces are only those within the cell. By the forces that set off that motion, the phonons' mean energy is 75 meV, and so the Huang–Rhys factor is 18. That makes the band 0.75 eV wide at half its height in the cold, and 0.79 eV at 300 K. The two states' parabolas cross 0.16 eV up, which is the classical barrier to capture without light. Any error in HSE06's gap passes into these energies. This capture is at the level (0/−1), 2.10 eV above the valence-band top and 2.28 eV below the conduction-band bottom. That isn't among the levels above, since the state at a charge of 0 misses being stable by 0.21 eV where it comes nearest. In that state, with one unpaired electron and 32% of the atoms' spin on one Sb, it has 6 O at 2.10 to 2.16 Å, where Sn had 6 O at 2.05 Å. Stiff modes rule the phonons' mean energy, and far softer ones the atoms' motion, so that Huang–Rhys factor can't be trusted. The electron is taken from its band's edge, though by this method it first traps itself in this crystal, by 0.78 eV, which would lower the zero-phonon line by as much. In our tests in GaN, this method's emission peaks were 0.15 to 0.9 eV too low.", "O₂ is taken as no richer than at 1000 K and 1 bar, and all else is at 0 K. With the Fermi level less than 0.88 eV above the valence-band top, or less than 0.64 eV below the conduction-band bottom, its energy is below zero, so it would form until it had pushed the Fermi level back. No growth is in equilibrium with so unstable a crystal. Its own atoms' chemical potentials are on average 0.05 eV higher than those that are used, and one element's may be many times that, which would shift the formation energies, but not the levels.", "Only the nearest neighbours are listed, so longer bonds may be left out. HSE06 often makes so wide a gap too narrow, by a few tenths of an eV or, in the widest, by over 2 eV, so levels may lie further from one edge or both than is given, and one just inside the true gap may be missed. The edges' error also passes into the formation energies of charged states, and of those with a shallow or localised carrier."]}, "run_times": {"this_property": ["Our DFT code, r²SCAN single point (18 atoms, 40 k-points): 17 s on 4 vCPUs (Intel Xeon).", "Our DFT code, HSE06 single point with band energies (18 atoms, 24 k-points, bands at 2 k-points): 40 s on 16 vCPUs (AMD EPYC).", "Our DFT code, r²SCAN single point with band energies (18 atoms, 72 k-points, bands at 4 k-points): 32 s on 4 vCPUs (Intel Xeon).", "Our DFT code, r²SCAN DFPT Γ-point phonons, permittivity and Born charges with their ground state (18 atoms, 40 k-points, further k-points of its own for the field's response): 29 s on 16 vCPUs (AMD EPYC).", "pydefect, finite-size charge corrections, 13 runs: 2 to 4 s each on 4 vCPUs (AMD EPYC), summing to 39 s.", "Our DFT code, r²SCAN single point, 4 runs (72 atoms, 1 k-point): from 40 s (charged cell) to 73 s (spin-polarised) on 4 vCPUs (Intel Xeon), summing to 3.5 min.", "Its runs, timed or not, include those on the perfect crystal, and any on an element, but not those behind its hull of competing phases."]}}